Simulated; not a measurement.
{"formula": "Co2Ta9S6", "space_group": "P-62m", "property": "relaxed structure and formation energy", "method": {"name": "r²SCAN", "program": "dft", "known_error": "On magnetic metals in our tests, it missed measured formation enthalpies by 0.08 eV per atom and volumes by 2% on average. Its competing phases and elements may have used any of our builds. Put on one zero, their energies agreed within 0.13 meV per atom in nine of ten, but about one magnetic run in fifty ended in another state."}, "notes": ["The values with spin–orbit coupling rest on a further run, with no atom moved and the spins started along c. All the others leave it out.", "The hull is built from a list of measured and predicted phases of these elements, in the same method. Most of those were relaxed by a learned potential and then loosely by DFT, which in a few left the potential's cell as it was.", "In our tests the cohesive energies of 22 transition metals missed by 0.4 eV per atom on average, and a compound carries its elements' errors in proportion.", "The states at the Fermi level are averaged over about 0.1 eV.", "A label such as Ta1 counts that element's sites, in the structure's order.", "Our list of phases has no other structure of this formula, so none was compared.", "r²SCAN can give a metal moments that are too large, or that the real one lacks, and can choose the wrong order."], "values": {"formation_energy_eV_per_atom": -0.828, "energy_above_hull_meV_per_atom": 0, "cohesive_energy_eV_per_atom": 6.64, "band_gap_eV": 0.0, "states_at_fermi_level_per_eV_per_atom": 0.37, "unenhanced_sommerfeld_coefficient_mJ_per_K2_per_mol_of_atoms": 0.87, "density_g_per_cm3": 10.63, "volume_Å3_per_atom": 17.82, "magnetic_order": "antiferromagnetic", "kind_of_order_is_decided_in_this_method": true, "net_moment_μB_per_formula_unit": 0.0, "formation_energy_with_spin_orbit_eV_per_atom": -0.829, "band_gap_with_spin_orbit_eV": 0.0, "states_at_fermi_level_with_spin_orbit_per_eV_per_atom": 0.38, "dimensions_of_bonding": 3, "is_polar": false, "nearest_neighbours_Å": {"Ta–S": 2.38, "Co–Ta": 2.43}, "neighbours": {"Co": "9 Ta (3 at 2.43, 3 at 2.54 and 3 at 3.01 Å) and 1 Co at 2.96 Å", "Ta1": "3 S (1 at 2.49, 1 at 2.51 and 1 at 2.54 Å), 2 Co at 3.01 Å and 10 Ta at 3.06 to 3.32 Å", "Ta2": "3 S (1 at 2.38 and 2 at 2.51 Å), 2 Co at 2.43 Å and 9 Ta at 3.06 to 3.44 Å", "Ta3": "3 S (1 at 2.42 and 2 at 2.55 Å), 2 Co at 2.54 Å and 8 Ta at 3.06 to 3.31 Å", "S1 and S2": "4 Ta at 2.38 to 2.51 Å", "S3": "5 Ta (2 at 2.51, 1 at 2.54 and 2 at 2.55 Å)"}, "lowest_mixture_of_other_formulas": [{"formula": "Ta3S2", "space_group": "Aem2", "share_of_atoms": 0.529, "formation_energy_eV_per_atom": -0.88, "structure_is_from": "the Materials Project"}, {"formula": "TaCo", "space_group": "Pm-3m", "share_of_atoms": 0.235, "formation_energy_eV_per_atom": -0.207, "structure_is_from": "the Materials Project"}, {"formula": "Ta2S3", "space_group": "P6_322", "share_of_atoms": 0.235, "formation_energy_eV_per_atom": -1.215, "structure_is_by_analogy": true}], "energy_above_that_mixture_meV_per_atom": -28}, "measured": ["Measured at an unlisted temperature: a = 10.244 Å and c = 6.574 Å (Harbrecht, Journal of the Less-Common Metals 124, 125, 1986; COD 1530056). The relaxed volume is 1.4% larger. In the measured cell, the relaxed fractional coordinates put every atom within 0.06 Å of its measured place.", "Measured: volume 17.57 Å³/atom (diffraction)."], "structure": {"cell": {"a": 10.294, "c": 6.602}, "sites": [["Co", "4h", "1/3", "2/3", 0.2244], ["Ta", "6i", 0.4566, 0, 0.2513], ["Ta", "6j", 0.1927, 0.7387, 0], ["Ta", "6k", 0.2102, 0.7398, 0.5], ["S", "3f", 0.2737, 0, 0], ["S", "3g", 0.2741, 0, 0.5], ["S", "6i", 0.703, 0, 0.2602]], "relaxed_in": "r²SCAN", "before_relaxation": {"source": "a measured one from the Crystallography Open Database", "space_group": "P-62m", "cell": {"a": 10.244, "c": 6.574}, "sites": [["Co", "4h", "1/3", "2/3", 0.2209], ["Ta", "6i", 0.4559, 0, 0.2512], ["Ta", "6j", 0.19, 0.7387, 0], ["Ta", "6k", 0.2096, 0.7397, 0.5], ["S", "3f", 0.274, 0, 0], ["S", "3g", 0.269, 0, 0.5], ["S", "6i", 0.7055, 0, 0.255]]}}, "notes_on_the_results": {"notes": ["DFT reaches this structure both by itself and after a learned potential has taken the relaxation's first steps. No distortion of lower symmetry was looked for, except any that an order of spins or orbitals brings, so the crystal may be unstable against one.", "Through its 3 S, Ta1 shares corners with 10 Ta (Ta–S–Ta 75 to 83°). Through their 3 S, Ta2 and Ta3 each share an edge with 1 Ta, and corners with 9 Ta (Ta–S–Ta 75 to 155°). That count leaves out Co.", "The formation energy is relative to ferromagnetic fcc Co (lower in r²SCAN than its usual form), bcc Ta and orthorhombic S₈.", "The relaxed crystal is itself among the listed phases, one from the Materials Project, and the Materials Project or the COD lists a sample in its space group."]}, "run_times": {"relaxation_and_ground_state": ["The learned potential PET-OMat, first guess at the structure, which DFT may not use (34 atoms): 9 s on 4 vCPUs (AMD EPYC).", "r²SCAN single point, 29 runs: from 16 s (34 atoms, 96 k-points, light settings) to 3.0 min (68 atoms, 48 k-points, spin-polarised, light settings) on 16 vCPUs, summing to 38 min.", "r²SCAN relaxation, 10 runs (34 atoms): from 32 s (36 k-points, 7 steps) to 3.0 min (96 k-points, spin-polarised, 10 steps) on 16 vCPUs (AMD EPYC), summing to 20 min.", "r²SCAN single point with band energies (34 atoms, 200 k-points, bands at 90 k-points, spin-polarised): 3.2 min on 16 vCPUs (AMD EPYC).", "r²SCAN single point with density of states (34 atoms, 45 k-points, 360-point k-mesh for the density of states, spin-polarised): 1.7 min on 16 vCPUs (AMD EPYC).", "r²SCAN+SOC single point with density of states (34 atoms, 45 k-points, 360-point k-mesh for the density of states): 4.2 min on 16 vCPUs (AMD EPYC).", "Together these used 18 vCPU-hours."]}}